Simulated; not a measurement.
{"formula": "TlVCl2F", "space_group": "P4/mmm", "property": "orbital make-up of the electronic states", "method": {"name": "r²SCAN+U (U = 1 eV on V), with Löwdin's projections of the states", "program": "our DFT code", "known_error": "In our tests on eleven compounds of Cr to Ni, VASP's U, which acts on other orbitals than our DFT code's, gave the d states 1 to 9 points more of the valence edge, in one made the lowest empty state another band's, and moved the d states' centre up by up to 0.4 eV and the anion's p down by up to 0.6 in the five where those were compared, while another choice of orbitals often changes a share by 10 to 60% of itself."}, "notes": ["Our DFT code projects the states on free atoms' orbitals, made orthogonal by Löwdin's method, and our own script averages over energy, so counts and shares are approximate.", "A shell's centre is the mean energy of the middle 80% of its filled states, over all its element's atoms, and its marks are the means around their 10% and 90% points. Its count includes its share of the bonds, so a formally empty shell has one too.", "What a shell has below the lowest energy that is counted, as in the 2s bands of N, O and F, is left out, so its count can be short.", "Energies are from the valence-band top, and states are counted down to −12 eV, or −17 for Tl 6s. A shell may have gaps between its marks, so its centre is a mean and needn't be a level. Weight in a distant band can pull a mark far out, and the centre too.", "The U lowers the filled states of the shell that it acts on and raises the empty ones, so these figures depend on its size.", "The shares of the highest filled and the lowest empty state are means over any states that are degenerate with them. Those within 0.3 eV can differ, since a flatter band nearby can outweigh that state.", "The rest of the states lies in shells that aren't named, such as most elements' outer s, or in no orbital, as between the atoms. Most metals' empty p shells aren't projected on, so their neighbours' counts and shares take in part of that weight.", "These states are calculated without spin–orbit coupling, which would split Tl 6p.", "The remaining notes are on the crystal's structure and ground state.", "In our tests on five chlorides and bromides, the gap in r²SCAN with a U was up to 1.5 eV too narrow. We have tested no fluoride, whose gap may be several eV too narrow.", "With spin–orbit coupling a gap in r²SCAN+U is usually too narrow, so it needn't be nearer the real one than the gap without.", "r²SCAN+U can choose the wrong magnetic order, or give one to a crystal that really has none."], "values": {"filled_shells": {"Tl 6s": {"electrons_per_atom": 1.9, "centre_eV": -4.59, "lower_mark_eV": -6.5, "upper_mark_eV": -2.3}, "Tl 6p": {"electrons_per_atom": 0.6, "centre_eV": -4.42, "lower_mark_eV": -5.8, "upper_mark_eV": -2.8}, "V 3d": {"electrons_per_atom": 3.5, "centre_eV": -0.91, "lower_mark_eV": -5.0, "upper_mark_eV": 0.0}, "Cl 3p": {"electrons_per_atom": 5.5, "centre_eV": -4.08, "lower_mark_eV": -5.7, "upper_mark_eV": -2.8}, "F 2p": {"electrons_per_atom": 5.7, "centre_eV": -5.01, "lower_mark_eV": -6.3, "upper_mark_eV": -3.7}}, "shares_within_0.3_eV_of_the_valence_band_top_percent": {"V 3d": 88, "F 2p": 7, "Cl 3p": 4, "the rest": 1}, "shares_within_0.3_eV_of_the_conduction_band_bottom_percent": {"Tl 6p": 85, "Cl 3p": 2, "Tl 6s": 1, "the rest": 12}, "shares_of_the_highest_filled_state_percent": {"V 3d": 86, "F 2p": 8, "Cl 3p": 5}, "shares_of_the_lowest_empty_state_percent": {"Tl 6p": 87, "the rest": 13}}, "structure": {"cell": {"a": 5.088, "c": 4.095}, "sites": [["Tl", "1a", 0, 0, 0], ["V", "1d", 0.5, 0.5, 0.5], ["Cl", "2e", 0, 0.5, 0.5], ["F", "1c", 0.5, 0.5, 0]], "relaxed_in": "r²SCAN+U (U = 1 eV on V)", "starting_structure": "a calculated one from the Alexandria database"}, "ground_state": {"method": "r²SCAN+U", "program": "our DFT code", "energy_above_hull_meV_per_atom": 46, "magnetic_order": "antiferromagnetic"}, "run_times": {"this_property": ["Our DFT code, r²SCAN+U single point with density of states (10 atoms, 5×5×5 k-mesh, 11×11×11 k-mesh for the density of states, spin-polarised): 14 s on 16 vCPUs (Intel Xeon)."]}}